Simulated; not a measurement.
{"formula": "YbF3", "space_group": "Pnma", "property": "a calculation that gave no result", "of": {"calculation": "the Raman spectrum"}, "method": {"name": "the Raman spectrum, for the crystal as relaxed in r²SCAN", "program": "dft"}, "notes": ["The remaining notes are on the crystal's structure and ground state.", "r²SCAN binds trivalent Yb too weakly, by about 0.6 eV for each Yb atom beyond its usual error, and divalent YbCl₂ by 0.4, in our tests against measurement. It also puts Yb's filled 4f levels too high, which narrows the gap of a compound of divalent Yb or closes it.", "Beside the open 4f shell of trivalent Ce, Eu or Yb, the gap in r²SCAN usually opens at the 4f levels, and was 4 to 8 times too narrow in our tests on five oxides.", "With spin–orbit coupling a gap in r²SCAN is usually too narrow, so it needn't be nearer the real one than the gap without.", "r²SCAN can choose the wrong magnetic order, or give one to a crystal that really has none."], "structure": {"cell": {"a": 6.062, "b": 6.785, "c": 4.598}, "sites": [["Yb", "4c", 0.1337, 0.25, 0.0445], ["F", "4c", 0.4697, 0.25, 0.8806], ["F", "8d", 0.1639, 0.5632, 0.8544]], "relaxed_in": "r²SCAN", "starting_structure": "a measured one from the Crystallography Open Database"}, "ground_state": {"method": "r²SCAN", "program": "dft", "energy_above_hull_meV_per_atom": 0, "magnetic_order": "ferromagnetic"}, "notes_on_the_results": {"notes": ["The electrons, or their response, did not reach self-consistency."]}, "run_times": {"this_calculation": ["r²SCAN finite-difference Γ-point phonons with their ground state, with its SCF unconverged, 2 runs (16 atoms, 120 k-points, spin-polarised): 4.3 to 7.2 min each on 16 vCPUs (AMD EPYC)."]}}